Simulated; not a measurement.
{"formula": "Na3Cd2SbO6", "space_group": "C2/m", "property": "phonon spectrum", "method": {"name": "harmonic phonons by finite displacements in r²SCAN", "program": "The DFT code for the forces and phonopy 4.13 for the interpolation, with our own scripts for the force constants and sums", "known_error": "In our tests of r²SCAN on insulators without moments, the highest optical frequency at Γ, without any longitudinal shift, was typically 1.3% from the measured one (91 crystals) and the entropy at 298 K 1.2% (62), with nine in ten within about 6 and 4%, but one soft polar mode was 30% too low."}, "notes": ["The force constants are from frozen waves at 6 distinct wavevectors, on a superlattice that is at least 11 Å across.", "The LO–TO splitting is from Born charges and ε∞ found by perturbation theory with r²SCAN.", "The optical frequencies at Γ are without the shift of the longitudinal modes.", "The sums over the modes are given whether or not the crystal survives to each temperature, and leave out anharmonicity and thermal expansion.", "An instability between the calculated wavevectors could be missed, as could a weak one to a uniform strain.", "The Debye temperature is that of a Debye spectrum with the same mean frequency, and can lie far from the usual one, which rests on the sound waves.", "The dispersion's lines are in the reciprocal axes of the conventional cell, and run from Γ up to the wave that doubles the primitive cell. A point with * is interpolated, which is least sure for the lowest branches, and can make a real mode imaginary. At ζ = 0 the longitudinal modes have their shift for that direction.", "Wavevectors q are in the reciprocal axes of the conventional cell. After ≡ comes the shortest equivalent one.", "The values leave out spin–orbit coupling.", "The remaining notes are on the crystal's structure and ground state.", "The gap of an oxide of Zn, Cd, In or tetravalent Sn in r²SCAN is often half the real one."], "values": {"has_imaginary_modes": false, "highest_frequency_cm-1": 599, "optical_frequencies_at_gamma_cm-1": [90, 92, 124, 146, 150, 157, 178, 189, 199, 200, 208, 227, 240, 252, 274, 275, 281, 314, 331, 334, 370, 374, 417, 419, 430, 438, 450, 463, 477, 502, 512, 528, 583], "highest_longitudinal_frequency_at_gamma_cm-1": 598, "frequencies_at_zone_boundary_cm-1": {"q = (0, 0, 1/2)": [55, 61, 91, 92, 101, 125, 128, 149, 155, 181, 190, 196, 206, 212, 223, 235, 252, 277, 280, 285, 320, 330, 334, 368, 376, 417, 432, 434, 455, 457, 465, 492, 510, 521, 572, 585], "q = (1, 0, 0) ≡ (0, 1, 0)": [72, 75, 87, 99, 115, 124, 125, 149, 157, 160, 179, 185, 203, 218, 218, 234, 258, 263, 282, 282, 299, 346, 354, 374, 387, 405, 411, 443, 462, 467, 477, 493, 506, 532, 572, 588], "q = (1/2, 1/2, 0)": [72, 83, 98, 115, 116, 123, 123, 152, 153, 165, 178, 189, 194, 220, 222, 241, 256, 263, 274, 286, 309, 346, 353, 365, 386, 412, 422, 440, 452, 471, 485, 506, 507, 508, 571, 587], "q = (1/2, 1/2, 1/2)": [81, 86, 89, 105, 120, 120, 130, 147, 157, 164, 169, 185, 196, 199, 234, 245, 258, 260, 274, 281, 297, 351, 352, 368, 384, 411, 421, 443, 450, 471, 485, 495, 515, 524, 552, 590], "q = (1, 0, 1/2) ≡ (0, 1, 1/2)": [84, 92, 97, 108, 121, 124, 135, 152, 154, 160, 167, 192, 206, 214, 216, 238, 244, 266, 274, 290, 306, 340, 360, 362, 391, 408, 422, 452, 455, 475, 496, 499, 516, 516, 537, 587]}, "dispersion_cm-1": {"(ζ, 0, 0)": {"ζ = 0": [0, 0, 0, 92, 93, 127, 146, 150, 157, 185, 193, 199, 200, 208, 227, 240, 253, 274, 275, 289, 314, 334, 341, 374, 410, 419, 430, 438, 450, 463, 473, 477, 512, 516, 583, 593], "ζ = 1/2*": [71, 89, 95, 101, 117, 126, 129, 143, 154, 161, 182, 198, 207, 209, 218, 240, 255, 264, 275, 286, 300, 351, 361, 367, 382, 400, 418, 444, 457, 473, 484, 497, 509, 519, 569, 589], "ζ = 1": [72, 75, 87, 99, 115, 124, 125, 149, 157, 160, 179, 185, 203, 218, 218, 234, 258, 263, 282, 282, 299, 346, 354, 374, 387, 405, 411, 443, 462, 467, 477, 493, 506, 532, 572, 588]}, "(0, ζ, 0)": {"ζ = 0": [0, 0, 0, 90, 92, 124, 148, 150, 157, 178, 189, 199, 200, 214, 239, 240, 252, 274, 275, 281, 314, 331, 343, 370, 417, 419, 430, 438, 450, 463, 477, 481, 502, 528, 583, 589], "ζ = 1/2*": [37, 54, 79, 95, 103, 123, 141, 143, 158, 169, 181, 181, 208, 217, 232, 239, 254, 275, 277, 287, 293, 346, 348, 378, 388, 410, 424, 446, 450, 462, 481, 490, 499, 530, 580, 587], "ζ = 1": [72, 75, 87, 99, 115, 124, 125, 149, 157, 160, 179, 185, 203, 218, 218, 234, 258, 263, 282, 282, 299, 346, 354, 374, 387, 405, 411, 443, 462, 467, 477, 493, 506, 532, 572, 588]}, "(0, 0, ζ)": {"ζ = 0": [0, 0, 0, 92, 99, 128, 146, 150, 157, 178, 194, 199, 200, 208, 227, 240, 257, 274, 275, 309, 314, 332, 334, 371, 374, 419, 430, 438, 450, 463, 468, 477, 512, 521, 576, 583], "ζ = 1/4*": [37, 40, 72, 92, 97, 124, 137, 152, 155, 186, 189, 190, 205, 206, 225, 247, 247, 279, 280, 295, 314, 332, 334, 371, 373, 416, 432, 436, 453, 458, 470, 484, 511, 521, 574, 584], "ζ = 1/2": [55, 61, 91, 92, 101, 125, 128, 149, 155, 181, 190, 196, 206, 212, 223, 235, 252, 277, 280, 285, 320, 330, 334, 368, 376, 417, 432, 434, 455, 457, 465, 492, 510, 521, 572, 585]}}, "density_of_states": {"bin_width_cm-1": 40, "percent_of_modes": [0, 3, 10, 11, 10, 8, 10, 6, 5, 7, 6, 8, 8, 4, 4]}, "mean_frequency_cm-1": 295, "mean_frequency_by_element_cm-1": {"Na": 201, "Cd": 136, "Sb": 228, "O": 406}, "debye_temperature_of_the_mean_frequency_K": 565, "widest_gap_cm-1": 10, "branch_groups": [{"branches": 21, "range_cm-1": [0, 320], "kinetic_energy_percent": {"Na": 42, "Cd": 28, "O": 20, "Sb": 11}}, {"branches": 15, "range_cm-1": [330, 599], "kinetic_energy_percent": {"O": 93}}], "zero_point_energy_meV_per_atom": 54.8, "vibrational_free_energy_meV_per_atom": {"50 K": 55, "100 K": 53, "200 K": 42, "298 K": 23, "600 K": -75, "1000 K": -262}, "vibrational_entropy_J_per_K_mol_atoms": {"50 K": 1.5, "100 K": 5.8, "200 K": 15.0, "298 K": 22.6, "600 K": 38.3, "1000 K": 50.6}, "isochoric_heat_capacity_J_per_K_mol_atoms": {"50 K": 3.5, "100 K": 9.4, "200 K": 17.1, "298 K": 20.6, "600 K": 23.7, "1000 K": 24.5}, "isochoric_specific_heat_at_298_K_J_per_g_K": 0.484, "mean_on_site_force_constant_N_per_m": {"Na": 61, "Cd": 154, "Sb": 528, "O": 167}, "rms_displacement_along_one_axis_at_298_K_Å": {"Na": 0.114, "Cd": 0.079, "Sb": 0.063, "O": 0.081}, "rms_displacement_along_one_axis_at_0_K_Å": {"Na": 0.065, "Cd": 0.036, "Sb": 0.03, "O": 0.055}, "rms_displacement_by_axis_at_298_K_Å": {"Na": {"a": 0.126, "b": 0.109, "c": 0.114}, "Cd": {"a": 0.07, "b": 0.069, "c": 0.093}, "Sb": {"a": 0.059, "b": 0.059, "c": 0.07}, "O": {"a": 0.08, "b": 0.079, "c": 0.084}}}, "structure": {"cell": {"a": 5.693, "b": 9.811, "c": 5.739, "beta": 109.93}, "sites": [["Na", "2a", 0, 0, 0], ["Na", "4g", 0, 0.3312, 0], ["Cd", "4h", 0, 0.1667, 0.5], ["Sb", "2d", 0, 0.5, 0.5], ["O", "4i", 0.2793, 0, 0.7095], ["O", "8j", 0.2183, 0.3532, 0.7171]], "relaxed_in": "r²SCAN", "starting_structure": "a calculated one, made by putting other elements into a structure from the Materials Project or the Crystallography Open Database and relaxing it with the learned potential PET-OMat"}, "ground_state": {"method": "r²SCAN", "program": "dft", "energy_above_hull_meV_per_atom": 0, "magnetic_order": "none"}, "notes_on_the_results": {"notes": ["The zone's boundary is listed only where a wave doubles the cell. The softest mode there has 54% of its kinetic energy on Cd, 27% on Sb and 17% on O, and moves the atoms mostly along b."]}, "run_times": {"this_property": ["r²SCAN single point (12 atoms, 192 k-points): 32 s on 4 vCPUs (Intel Xeon).", "r²SCAN single point, 98 runs: from 7 s (12 atoms, 192 k-points) to 43 s (24 atoms, 96 k-points) on 16 vCPUs, summing to 25 min.", "r²SCAN DFPT permittivity and Born charges with their ground state (12 atoms, 96 k-points, further k-points of its own for the field's response): 27 s on 16 vCPUs (AMD EPYC).", "phonopy, phonon spectrum and thermal properties from given force constants (12 atoms): 11 s on 4 vCPUs (Intel Xeon).", "phonopy, phonon density of states from given force constants (12 atoms): 5 s on 4 vCPUs (Intel Xeon).", "phonopy, phonon dispersion from given force constants (12 atoms): 2 s on 4 vCPUs (Intel Xeon).", "Together these used 6.8 vCPU-hours."]}}